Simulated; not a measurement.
{"formula": "TbPd2Sn", "space_group": "Fm-3m", "property": "optical response and colour of a metal", "method": {"name": "r²SCAN", "program": "our DFT code", "known_error": "In our tests on 21 metals, its reflectance near 633 nm missed the measured one by 4 percentage points in the median, but by 19 to 28 in copper, TiN and AuAl₂, and in an earlier test by 38 in VN."}, "notes": ["The spectrum is that of independent particles, without local fields or spin–orbit coupling. The free electrons' damping isn't calculated, but taken as 0.1 eV. The transitions between bands are smeared by 0.1 eV, and their lifetimes, which would smooth peaks and dips, are left out.", "A reflectance is a flat surface's at normal incidence, and the colour is that of its mirror reflection in daylight. They and ε are means over polarisations. The film is free-standing and has that mean ε, and the sunlight is AM1.5G. The sphere is far smaller than the wavelength, and a value for a range is a mean over photon energy. The dip is the lowest clear local minimum from 390 to 750 nm, and its place is only rough.", "The 4f electrons of Tb are held in the core, so every transition from or to them is missing.", "The lowest plasmon is taken as the first energy at which ε₁ rises through zero with an ε₂ under 2, or under 5 if that zero is sharp. The strongest peak of energy loss can lie far higher. Over 8 eV ε₁ often grazes zero, so the plasmon can be many eV wide, and another zero could have counted. Its energy hasn't been tested against measurement.", "The remaining notes are on the crystal's structure and ground state.", "A real form can lie above another if it is made at high pressure or temperature. DFT can also misrank two forms, as r²SCAN puts rutile above anatase, and hcp Co above bcc.", "Tb is calculated as trivalent, with its 4f electrons held in the core, so their moment and levels are left out. Its PAW file is pslibrary's, regenerated with an added f projector that was set by agreement with VASP.", "The ground state's values with spin–orbit coupling are our DFT code's without it, plus the changes that VASP finds in r²SCAN, since our DFT code can't add it with our PAW files that hold 4f electrons in the core."], "caution": "The crystal's structure or ground state is in some doubt; see the notes after the results.", "values": {"unscreened_plasma_energy_of_free_electrons_eV": 4.45, "lowest_plasmon_eV": 12.9, "interband_onset_eV": null, "reflectance_percent": {"450 nm": 24, "550 nm": 53, "633 nm": 55, "650 nm": 56}, "permittivity_at_633_nm": {"ε1": -4.6, "ε2": 12}, "dip_in_reflectance": {"wavelength_nm": 450, "reflectance_percent": 24}, "interband_ε2": {"0.5 eV": 46, "0.75 eV": 38, "1 eV": 25, "1.25 eV": 31, "1.5 eV": 21, "2 eV": 12, "3 eV": 8.9, "5 eV": 11}, "plasmonic_quality_−ε1/ε2_at_633_nm": 0.39, "colour_CIELAB": {"L*": 76, "a*": -5, "b*": 29, "C*": 29}, "sunlight_absorbed_by_an_opaque_piece_percent": 44, "daylight_through_a_10_nm_film_percent": 41, "absorption_of_a_small_sphere_in_water_um2_per_um3": {"400 to 700 nm": 23, "700 to 1350 nm": 6.0}, "mean_interband_ε2_from_800_to_2500_nm": 32}, "structure": {"cell": {"a": 6.756}, "sites": [["Tb", "4a", 0, 0, 0], ["Pd", "8c", 0.25, 0.25, 0.25], ["Sn", "4b", 0.5, 0.5, 0.5]], "relaxed_in": "r²SCAN", "starting_structure": "a measured one from the Crystallography Open Database"}, "ground_state": {"method": "r²SCAN", "program": "our DFT code", "energy_above_hull_meV_per_atom": 22, "magnetic_order_without_4f_moments": "none"}, "notes_on_the_results": {"notes": ["The mean ε₁ first rises through zero at 2.58 eV, but with an ε₂ of 5.3 that is too damped to count as a plasmon. The lowest zero that is sharp, or has little loss, is the plasmon at 12.90 eV.", "Up to 8 eV, the mean ε₂ of the transitions between bands has local peaks of 12 at 4.5 eV and 9.4 at 6.6 eV. It is already over 1 at 0.3 eV, the lowest energy that is looked at, so no onset is given. A clear window, in which it stays under 1 just above the plasmon, is looked for only where the plasmon lies under 5 eV.", "Between 0.5 and 5 eV, a small sphere of it in water absorbs with its most prominent peak at 2.48 eV, where its cross-section for each volume is 40 μm² per μm³ and ε is −1.6 + 6.0i. The sphere's plasmon needs ε₁ near −3.5 and a small ε₂.", "The remaining notes are on the crystal's structure and ground state.", "The crystal lies 22 meV per atom above another structure of this formula, one built by analogy with a form of TbPt₂Sn, in space group P6_3/mmc."]}, "run_times": {"this_property": ["Our DFT code, r²SCAN single point with independent-particle optics (4 atoms, 9×9×9 k-mesh, 38 empty bands): 84 s on 4 vCPUs (AMD EPYC)."]}}